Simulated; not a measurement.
{"formula": "PbCdF4", "space_group": "P4/mmm", "property": "Bader charges", "method": {"name": "r²SCAN, with Bader's analysis of the density", "program": "our DFT code", "known_error": "In our tests on over 100 crystals, our DFT code's and VASP's mean charges of an element differed by 0.01 e in the median, and by about 0.3 e at most, in perchlorates, where our DFT code's match a calculation with all the electrons."}, "notes": ["A Bader charge is not an oxidation state: in a salt it's usually smaller, and in an alloy it also counts how the atoms share the space.", "Our own script averages the atoms' charges, and gives any maximum of the density on a bond between two like atoms of a non-metal or metalloid to those atoms.", "The values leave out spin–orbit coupling.", "The remaining notes are on the crystal's structure and ground state.", "Without spin–orbit coupling, the gap in r²SCAN of a halide of Tl or Pb is typically about 10% too narrow.", "With spin–orbit coupling a gap in r²SCAN is usually too narrow, so it needn't be nearer the real one than the gap without."], "structure": {"cell": {"a": 3.954, "c": 5.757}, "sites": [["Pb", "1a", 0, 0, 0], ["Cd", "1d", 0.5, 0.5, 0.5], ["F", "4i", 0, 0.5, 0.2712]], "relaxed_in": "r²SCAN", "starting_structure": "a calculated one, made by putting other elements into a structure from the Materials Project or the Crystallography Open Database and relaxing it with the learned potential PET-OMat"}, "values": {"mean_charges_e": {"Pb": 1.62, "Cd": 1.53, "F": -0.79}, "mean_basin_volumes_Å3": {"Pb": 20.2, "Cd": 14.3, "F": 13.8}}, "ground_state": {"method": "r²SCAN", "program": "our DFT code", "energy_above_hull_meV_per_atom": 21, "magnetic_order": "none"}, "notes_on_the_results": {"notes": ["The remaining notes are on the crystal's structure and ground state.", "The crystal's relaxation began in space group I4/mcm with 12 atoms in the primitive cell, and ended within 0.03 Å of the higher symmetry of space group P4/mmm."]}, "run_times": {"this_property": ["Our DFT code, r²SCAN single point with Bader charges (6 atoms, 392 k-points): 3 s on 4 vCPUs (AMD EPYC)."]}}